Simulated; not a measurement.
{"formula": "Tl2CdSiS4", "space_group": "I-42m", "property": "orbital make-up of the electronic states", "method": {"name": "r²SCAN+rVV10, with Löwdin's projections of the states", "program": "our DFT code", "known_error": "In our tests on 61 crystals, our DFT code and VASP agreed within 0.05 eV on a centre and 1 point on a share nine times in ten, but another choice of orbitals often changes a share by 10 to 60% of itself, and typically moves a centre by 0.1 eV, or by 0.3 for an early metal's d and 0.7 for a metal's p."}, "notes": ["Our DFT code projects the states on free atoms' orbitals, made orthogonal by Löwdin's method, and our own script averages over energy, so counts and shares are approximate.", "A shell's centre is the mean energy of the middle 80% of its filled states, over all its element's atoms, and its marks are the means around their 10% and 90% points. Its count includes its share of the bonds, so a formally empty shell has one too.", "In our tests against measurement (in arXiv:1505.05245 and arXiv:2007.11150), r²SCAN put the d states of Zn and Cd 1.6 to 3.2 eV too high.", "Energies are from the valence-band top, and states are counted down to −17 eV. A shell may have gaps between its marks, so its centre is a mean and needn't be a level. Weight in a distant band can pull a mark far out, and the centre too.", "The shares of the highest filled and the lowest empty state are means over any states that are degenerate with them. Those within 0.3 eV can differ, since a flatter band nearby can outweigh that state.", "The rest of the states lies in shells that aren't named, such as most elements' outer s, or in no orbital, as between the atoms. Most metals' empty p shells aren't projected on, so their neighbours' counts and shares take in part of that weight.", "These states are calculated without spin–orbit coupling, which would split Tl 6p.", "The remaining notes are on the crystal's structure and ground state.", "The gap in r²SCAN+rVV10 is typically 20 to 30% too narrow, by our tests.", "With spin–orbit coupling a gap in r²SCAN+rVV10 is usually too narrow, so it needn't be nearer the real one than the gap without."], "values": {"filled_shells": {"Tl 6s": {"electrons_per_atom": 1.8, "centre_eV": -4.16, "lower_mark_eV": -6.4, "upper_mark_eV": -0.8}, "Tl 6p": {"electrons_per_atom": 1.0, "centre_eV": null, "lower_mark_eV": null, "upper_mark_eV": -1.4}, "Cd 4d": {"electrons_per_atom": 10.0, "centre_eV": -8.07, "lower_mark_eV": -8.2, "upper_mark_eV": -7.7}, "Si 3p": {"electrons_per_atom": 2.2, "centre_eV": null, "lower_mark_eV": null, "upper_mark_eV": -3.0}, "S 3p": {"electrons_per_atom": 4.7, "centre_eV": -2.36, "lower_mark_eV": -5.5, "upper_mark_eV": -0.7}}, "shares_within_0.3_eV_of_the_valence_band_top_percent": {"S 3p": 73, "Tl 6s": 24, "Tl 6p": 1, "the rest": 2}, "shares_within_0.3_eV_of_the_conduction_band_bottom_percent": {"Tl 6p": 73, "S 3p": 8, "Si 3p": 3, "Tl 6s": 1, "the rest": 14}, "shares_of_the_highest_filled_state_percent": {"S 3p": 72, "Tl 6s": 25, "the rest": 2}, "shares_of_the_lowest_empty_state_percent": {"Tl 6p": 77, "S 3p": 5, "Si 3p": 2, "the rest": 15}}, "structure": {"cell": {"a": 7.723, "c": 6.455}, "sites": [["Tl", "4c", 0, 0.5, 0], ["Cd", "2a", 0, 0, 0], ["Si", "2b", 0, 0, 0.5], ["S", "8i", 0.1563, 0.1563, 0.2975]], "relaxed_in": "r²SCAN+rVV10", "starting_structure": "a calculated one, made by putting other elements into a structure from the Materials Project or the Crystallography Open Database and relaxing it with the learned potential PET-OMat"}, "ground_state": {"method": "r²SCAN+rVV10", "program": "our DFT code", "energy_above_hull_meV_per_atom": 14, "magnetic_order": "none"}, "notes_on_the_results": {"notes": ["Part of Tl 6p lies far down, among the s bands, which pull its lower mark down to −13.0 eV, and can pull its centre too, which comes out at −4.61 eV, so neither is given as a value.", "Part of Si 3p lies far down, among the s bands, which pull its lower mark down to −12.7 eV, and can pull its centre too, which comes out at −6.87 eV, so neither is given as a value."]}, "run_times": {"this_property": ["Our DFT code, r²SCAN+rVV10 single point with density of states (8 atoms, 5×5×5 k-mesh, 11×11×11 k-mesh for the density of states): 19 s on 16 vCPUs (Intel Xeon)."]}}